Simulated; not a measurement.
{"series": "Polycrystalline lines with no liner, in a trench 10 nm wide", "what_changes": "the conductor", "about": "These values are gathered from the members' own records, and the series may have further members that aren't given here. A pair of members is compared in the methods that have both. The methods disagree on it if two put it in opposite orders, each by more than any stated margin, and it's otherwise too close to tell if one is within that margin. Signs are counted likewise. A percentage is null where the mean size is within the margin. Agreement between methods doesn't show that they're right.", "quantities": [{"quantity": "the resistance at 295 K, in Ω/µm", "methods_and_checks": ["The line is assumed, and isn't taken from a real process. It fills a rectangular trench twice as deep as it's wide, at 295 K. Any liner covers both sides and the floor, and carries no current. The conductor is pure and fully ordered. Its grains are randomly oriented, each fills the whole section, and they meet on flat boundaries at right angles to the line. Unless stated, a grain is as long as the conductor is wide, and all four walls scatter every electron diffusely. What liner a conductor really needs isn't calculated. Plane-wave PAW DFT, in the named functionals, of which only one marked SOC has spin–orbit coupling. Each functional that has a value relaxed the perfect crystal at 0 K, without spin–orbit coupling, and the linearised Boltzmann equation was solved with its harmonic phonons and their couplings. That leaves out thermal expansion, anharmonicity, point defects, and scattering by other electrons or by spins. The main method is r²SCAN. The program warns that its PAW datasets aren't fitted to LAK, but in five crystals ones made in the run, with relaxed cores, changed that bulk resistivity by under 0.3%. The section was then solved on the bulk's Fermi surface in the relaxation-time approximation, with each state's transport time from the nearest patch of that solution. Resistivities are averaged over 192 orientations, as for long grains in series. Surface states, confinement and changes of width along the line are left out, so a conductor under 5 nm wide gets no value. A boundary's specific resistance is from its Landauer transmission at 300 K in the same functional, less the perfect crystals' ballistic resistance, on a structure that the main method relaxed at its own lattice from learned potentials' proposals. The mean is over clean, asymmetric, high-angle boundaries, drawn at random from those that fit a small cell. So it has no twin, low-angle boundary or impurity, unlike a real line's. The search may have missed a boundary's lowest form. All methods share a conductor's boundaries, so their agreement leaves out that sample's error. That mean, divided by the grains' length, is added to the single crystals' resistivity, by Matthiessen's rule. The resistance is that sum divided by the conductor's area inside any liner. Nothing is fitted to a measurement. In a test of that rule, free electrons with four metals' paths were traced through planes of the same transmission in a 12 nm trench. The lines came out about 3 to 13% over the sum if the planes passed all angles alike, most of all copper's, and 8 to 13% under it if they were smooth thin barriers, which reflect more at grazing angles. No whole line was compared with a measurement. Its parts' methods were, on some conductors, and their errors carry over, not necessarily alike in each conductor. On the bulk: This method passed its lab check on elemental metals. At room temperature the main method differed from the measured phonon-limited resistivities of 7 nonmagnetic cubic metals by 8% on average (6 too low), and gave no value for one hexagonal one. In the one magnet, whose scattering by spins it leaves out, it was 55% too low. It differed from less certain values for Ru by 13% on average (all too low). On the diffuse walls: This model passed its lab check on elemental metals' films. With diffuse faces the main method differed from 16 measured rises in resistivity of thin single-crystal films, of 6 elemental metals and nearly all from one laboratory, by 39% on average (12 too low), where our limit for passing is 50%, and gave about half of the one magnet's. It differed from 12 less certain values by a factor of 1.5 on average. An earlier study of this model missed a stricter limit on more films. Lines are unchecked. No compound has a firm check. On the elements' general boundaries: This method missed its lab check. As a share of what measured polycrystals show for each boundary crossed, which is itself uncertain by up to twofold, the median resistance of three to five clean general boundaries was about 110% in Al, 30% in Cu and 30% in Ni. Against less certain measurements it was about 110% in Ag, 50% in Au and 90% in Mo. In Zn the search gave too few boundaries to compare. Earlier studies by this method missed too, as real boundaries in bulk metals resisted more than the calculated ones. On the elements' coincidence boundaries: This method missed its lab check. As a share of what measured polycrystals show for each boundary crossed, which is itself uncertain by up to twofold, the median resistance of clean coincidence boundaries was about 90% in Al, 20% in Cu and 20% in Ni. Against less certain measurements it was about 50% in Au and 80% in Mo. Aluminium's coherent twin resisted 9 times as much as in its one measurement, in each of two programs. Earlier studies by this method missed too, as real boundaries in bulk metals resisted more than the calculated ones. On the compounds' bulk: This method missed its lab check. At room temperature the main method differed from the measured phonon-limited resistivities of 10 compounds by a factor of 1.6 on average (7 too low). Studies of one compound can differ by 70%. It differed from 16 less certain values, most of which include defects' resistance, by a factor of 1.9 on average (15 too low). On the compounds' boundaries: We found no usable measurement of the resistance of a boundary or fault in such a compound. On elemental metals' clean boundaries this method missed its lab check, as in earlier studies, since real polycrystals resisted up to several times as much. Copper's calculated boundaries resist several times less than measured polycrystals imply, and some other metals' came nearer, so a comparison may well favour copper. An equal error in two conductors wouldn't cancel. The most resistive members weigh most in the mean differences between methods."], "members": [{"member": "Cu (fcc)", "note": "Its 24 boundaries' mean has a standard error of 2.8%, which all methods share. If its boundaries resisted three times as much, r²SCAN would give 604. At 3 of its 24 boundaries, in one method or more, a crystal's potential in the slab strays from its bulk's by over 0.15 eV somewhere, so the slab may be too short. At 2 of its 24 boundaries the cell's grains are distorted to their middles, so a longer cell may give another value.", "r²SCAN": 416.0, "PBEsol": 411.0, "LAK": 437.0}, {"member": "Cu (fcc), with a 2 nm liner instead", "note": "Its 24 boundaries' mean has a standard error of 2.8%, which all methods share. If its boundaries resisted three times as much, r²SCAN would give 1660. At 3 of its 24 boundaries, in one method or more, a crystal's potential in the slab strays from its bulk's by over 0.15 eV somewhere, so the slab may be too short. At 2 of its 24 boundaries the cell's grains are distorted to their middles, so a longer cell may give another value.", "r²SCAN": 1080.0, "PBEsol": 1070.0, "LAK": 1130.0}, {"member": "Ag (fcc)", "note": "Its 5 boundaries' mean has a standard error of 5.1%, which all methods share. If its boundaries resisted three times as much, r²SCAN would give 659. At 1 of its 5 boundaries, in one method or more, a crystal's potential in the slab strays from its bulk's by over 0.15 eV somewhere, so the slab may be too short. At 1 of its 5 boundaries the cell's grains are distorted to their middles, so a longer cell may give another value.", "r²SCAN": 483.0, "PBEsol": 479.0, "LAK": 513.0}, {"member": "Al (fcc)", "note": "Its 14 boundaries' mean has a standard error of 2.6%, which all methods share. If its boundaries resisted three times as much, r²SCAN would give 861.", "r²SCAN": 488.0, "PBEsol": 463.0, "LAK": 499.0}, {"member": "Al3Sc (L12)", "note": "Its 24 boundaries' mean has a standard error of 1.5%, which all methods share. If its boundaries resisted three times as much, r²SCAN would give 3570. At 2 of its 24 boundaries the cell's grains are distorted to their middles, so a longer cell may give another value.", "r²SCAN": 1710.0, "PBEsol": 1700.0, "LAK": 1730.0}, {"member": "Au (fcc)", "note": "Its 5 boundaries' mean has a standard error of 7%, which all methods share. If its boundaries resisted three times as much, r²SCAN would give 809. The bulk's resistivity in LAK differs from r²SCAN's by +68%, and its volume by +10.0%. At 1 of its 5 boundaries, in one method or more, a crystal's potential in the slab strays from its bulk's by over 0.15 eV somewhere, so the slab may be too short.", "r²SCAN": 568.0, "PBEsol": 548.0, "LAK": 669.0, "PBEsol+SOC": 585.0}, {"member": "Co (hcp)"}, {"member": "CoAl (CsCl type)"}, {"member": "CoSi2 (fluorite)", "note": "Its 20 boundaries' mean has a standard error of 4%, which all methods share. If its boundaries resisted three times as much, r²SCAN would give 4290. At 11 of its 20 boundaries, in one method or more, a crystal's potential in the slab strays from its bulk's by over 0.15 eV somewhere, so the slab may be too short. At 1 of its 20 boundaries one functional or more finds a lower state with magnetic moments, but the structure and the resistance have no spin. At 7 of its 20 boundaries the cell's grains are distorted to their middles, so a longer cell may give another value.", "r²SCAN": 1940.0, "PBEsol": 1890.0, "LAK": 2080.0}, {"member": "CuAl2 (θ phase)", "note": "Its 18 boundaries' mean has a standard error of 6%, which all methods share. If its boundaries resisted three times as much, r²SCAN would give 1920. At 3 of its 18 boundaries, in one method or more, a crystal's potential in the slab strays from its bulk's by over 0.15 eV somewhere, so the slab may be too short. At 1 of its 18 boundaries the cell's grains are distorted to their middles, so a longer cell may give another value.", "r²SCAN": 1020.0, "PBEsol": 950.0, "LAK": 1050.0}, {"member": "Ir (fcc)", "note": "Its 24 boundaries' mean has a standard error of 2%, which all methods share. If its boundaries resisted three times as much, r²SCAN would give 1280. The bulk's resistivity in LAK differs from r²SCAN's by +36%, and its volume by +2.3%.", "r²SCAN": 669.0, "PBEsol": 640.0, "LAK": 770.0, "PBEsol+SOC": 697.0}, {"member": "IrAl (CsCl type)", "note": "Its 13 boundaries' mean has a standard error of 3.9%, which all methods share. If its boundaries resisted three times as much, r²SCAN would give 13600. The bulk's resistivity in PBEsol+SOC differs from r²SCAN's by +42%, and its volume by -0.4%. At 13 of its 13 boundaries, in one method or more, a crystal's potential in the slab strays from its bulk's by over 0.15 eV somewhere, so the slab may be too short. At 3 of its 13 boundaries, in one method or more, the sum over k-points may be over 5% off. At 1 of its 13 boundaries the cell's grains are distorted to their middles, so a longer cell may give another value.", "r²SCAN": 5310.0, "PBEsol": 4870.0, "LAK": 6310.0, "PBEsol+SOC": 5460.0}, {"member": "Mo (bcc)", "note": "Its 24 boundaries' mean has a standard error of 1.2%, which all methods share. If its boundaries resisted three times as much, r²SCAN would give 1890. At 4 of its 24 boundaries, in one method or more, a crystal's potential in the slab strays from its bulk's by over 0.15 eV somewhere, so the slab may be too short.", "r²SCAN": 961.0, "PBEsol": 922.0, "LAK": 1070.0}, {"member": "MoSi2 (C11b)", "note": "Its 14 boundaries' mean has a standard error of 13%, which all methods share. If its boundaries resisted three times as much, r²SCAN would give 48800. At 5 of its 14 boundaries over a quarter of the channels find none across at the same wavevector of the cell, so boundaries with no short repeat may resist quite differently. At 14 of its 14 boundaries, in one method or more, a crystal has few channels. At 1 of its 14 boundaries, in one method or more, the sum over k-points may be over 5% off.", "r²SCAN": 18300.0, "PBEsol": 15200.0, "LAK": 22900.0}, {"member": "Ni (fcc)"}, {"member": "NiAl (CsCl type)", "note": "Its 24 boundaries' mean has a standard error of 3.2%, which all methods share. If its boundaries resisted three times as much, r²SCAN would give 1690. At 10 of its 24 boundaries, in one method or more, a crystal's potential in the slab strays from its bulk's by over 0.15 eV somewhere, so the slab may be too short. At 6 of its 24 boundaries the cell's grains are distorted to their middles, so a longer cell may give another value.", "r²SCAN": 946.0, "PBEsol": 929.0, "LAK": 1010.0}, {"member": "NiSi (MnP type)", "note": "Its 14 boundaries' mean has a standard error of 4.2%, which all methods share. If its boundaries resisted three times as much, r²SCAN would give 4130. At 12 of its 14 boundaries, in one method or more, a crystal's potential in the slab strays from its bulk's by over 0.15 eV somewhere, so the slab may be too short. At 3 of its 14 boundaries the cell's grains are distorted to their middles, so a longer cell may give another value.", "r²SCAN": 1990.0, "PBEsol": 1930.0, "LAK": 2090.0}, {"member": "NiSi2 (fluorite)", "note": "Its 12 boundaries' mean has a standard error of 3.9%, which all methods share. If its boundaries resisted three times as much, r²SCAN would give 6740. At 5 of its 12 boundaries, in one method or more, a crystal's potential in the slab strays from its bulk's by over 0.15 eV somewhere, so the slab may be too short.", "r²SCAN": 2990.0, "PBEsol": 2590.0, "LAK": 3330.0}, {"member": "Rh (fcc)", "note": "Its 24 boundaries' mean has a standard error of 1.9%, which all methods share. If its boundaries resisted three times as much, r²SCAN would give 966. The bulk's resistivity in LAK differs from r²SCAN's by +31%, and its volume by +5.7%.", "r²SCAN": 548.0, "PBEsol": 532.0, "LAK": 614.0}, {"member": "RhAl (CsCl type)", "note": "Its 13 boundaries' mean has a standard error of 6.2%, which all methods share. If its boundaries resisted three times as much, r²SCAN would give 7090. At 4 of its 13 boundaries, in one method or more, a crystal's potential in the slab strays from its bulk's by over 0.15 eV somewhere, so the slab may be too short. At 1 of its 13 boundaries the cell's grains are distorted to their middles, so a longer cell may give another value.", "r²SCAN": 2960.0, "PBEsol": 2870.0, "LAK": 3180.0}, {"member": "Ru (hcp)", "note": "Its 24 boundaries' mean has a standard error of 2.5%, which all methods share. If its boundaries resisted three times as much, r²SCAN would give 1580. The bulk's resistivity in LAK differs from r²SCAN's by +28%, and its volume by +3.9%. At 2 of its 24 boundaries, in one method or more, a crystal's potential in the slab strays from its bulk's by over 0.15 eV somewhere, so the slab may be too short.", "r²SCAN": 863.0, "PBEsol": 838.0, "LAK": 965.0}, {"member": "RuAl (CsCl type)", "note": "Its 23 boundaries' mean has a standard error of 2.8%, which all methods share. If its boundaries resisted three times as much, r²SCAN would give 2780. At 2 of its 23 boundaries, in one method or more, a crystal's potential in the slab strays from its bulk's by over 0.15 eV somewhere, so the slab may be too short. At 2 of its 23 boundaries one functional or more finds a lower state with magnetic moments, but the structure and the resistance have no spin. In r²SCAN, taking a boundary's second atomic form where that is within 0.05 J/m² would lower the boundaries' part by 5%.", "r²SCAN": 1290.0, "PBEsol": 1230.0, "LAK": 1410.0}, {"member": "TiSi2 (C54)", "note": "Its 13 boundaries' mean has a standard error of 3.4%, which all methods share. If its boundaries resisted three times as much, r²SCAN would give 4090.", "r²SCAN": 2030.0, "PBEsol": 2020.0, "LAK": 1980.0}, {"member": "W (bcc)", "note": "Its 14 boundaries' mean has a standard error of 2.2%, which all methods share. If its boundaries resisted three times as much, r²SCAN would give 2820. At 1 of its 14 boundaries, in one method or more, a crystal's potential in the slab strays from its bulk's by over 0.15 eV somewhere, so the slab may be too short.", "r²SCAN": 1320.0, "PBEsol": 1230.0, "LAK": 1580.0, "PBEsol+SOC": 1420.0}, {"member": "WSi2 (C11b)", "note": "Its 13 boundaries' mean has a standard error of 18%, which all methods share. If its boundaries resisted three times as much, r²SCAN would give 39500. At 3 of its 13 boundaries over a quarter of the channels find none across at the same wavevector of the cell, so boundaries with no short repeat may resist quite differently. At 13 of its 13 boundaries, in one method or more, a crystal has few channels. In r²SCAN, taking a boundary's second atomic form where that is within 0.05 J/m² would raise the boundaries' part by 13%.", "r²SCAN": 14800.0, "PBEsol": 13200.0, "LAK": 15400.0, "PBEsol+SOC": 12900.0}]}]}